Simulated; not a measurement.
{"formula": "KZnP", "space_group": "P6_3/mmc", "property": "a calculation that gave no result", "of": {"calculation": "a search for hops corrected by DFT", "settings": {"ion": "K", "by": "interstitial", "directions": 1}}, "method": {"name": "a search for hops corrected by DFT, for the crystal as relaxed in r²SCAN", "program": "UPET 0.3.1, and the DFT code"}, "notes": ["The remaining notes are on the crystal's structure and ground state.", "The gap in r²SCAN is typically 20 to 30% too narrow, by our tests."], "structure": {"cell": {"a": 4.061, "c": 10.148}, "sites": [["K", "2a", 0, 0, 0], ["Zn", "2c", "1/3", "2/3", 0.25], ["P", "2d", "1/3", "2/3", 0.75]], "relaxed_in": "r²SCAN", "starting_structure": "a measured one from the Crystallography Open Database"}, "ground_state": {"method": "r²SCAN", "program": "dft", "energy_above_hull_meV_per_atom": 0, "magnetic_order": "none"}, "notes_on_the_results": {"notes": ["No barrier is given for interstitial K, since one candidate hop's saddle wasn't reached or wasn't sought, and the learned potential's rough energy halfway along it, 0.05 eV in this supercell, leaves open that this hop gives a lower path, once 0.05 eV is allowed for that energy's error. The search ran in the learned potential PET-MAD, in a supercell of 54 atoms that repeats every 12.2 Å, with the crystal's lattice held. The interstitial is made by adding K⁺, against a uniform background charge. As the potential relaxes it, without DFT, the interstitial can rest in several forms. Form A is at (0.33, 0.67, 0.01), with 1 Zn at 2.79 Å, 4 P at 2.98 to 3.36 Å and 3 K at 2.90 Å. Form B, which is 0.07 eV higher, is a pair of K atoms 2.80 Å apart that share one K site. In r²SCAN, with the potential's correction for the cell's size, form A is the lowest, and form B is 0.05 eV higher. Energies are counted from the interstitial's lowest form, and the potential's values, with the same correction for the cell's size, are in brackets. Those values, all of the potential's other figures below and the lengths of the hops come from structures that the potential relaxed and DFT didn't. The interstitial's hops calculated in r²SCAN are one from form A to form B, in which 3 atoms move together, by 2.96, 2.33 and 1.43 Å, with its saddle at 0.06 eV (0.08); one from form B to form B, in which 3 atoms move together, by 4.24, 1.43 and 1.37 Å, at 0.06 eV (0.09); one from form A to form A, of 2.33 Å, at 0.08 eV (0.09). For the lowest interstitial, the form that is 0.05 eV higher, the saddle at 0.08 eV, the saddle at 0.06 eV and the saddle at 0.06 eV, DFT's energy is that of a structure which the potential relaxed and DFT didn't. The potential's own energies, on structures that it relaxed and DFT didn't, give 0.08 eV. Taken as they stand, DFT's give a path in the ab plane at 0.06 eV, which includes −0.05 eV for the cell's size, from structures that the potential relaxed and DFT didn't. That figure is at best an upper limit, and doesn't count as a value. In the supercell the potential has 0.13 eV for the saddle that limits its own easiest path, and on the same structures, with no atom moved, a second potential, PET-OMat, has 0.14 eV."]}, "run_times": {"this_calculation": ["The learned potential PET-MAD, relaxations and nudged elastic bands for an interstitial's hops, then single points of the smaller cell in PET-OMat (55 atoms, at least 26 paths, minima and saddles relaxed again with 325 atoms): 2.6 h on 16 vCPUs (Intel Xeon).", "The learned potential PET-MAD, finite-difference Hessian to precondition DFT's steps, 5 runs (55 atoms): 36 to 49 s each on 4 vCPUs (AMD EPYC), summing to 3.3 min.", "r²SCAN single point, 5 runs (55 atoms, 1 k-point, charged cell): 23 to 33 s each on 4 vCPUs (Intel Xeon), summing to 2.4 min.", "Together these used 42 vCPU-hours."]}}